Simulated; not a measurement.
{"formula": "BeSiAsP", "space_group": "I2_12_12_1", "property": "point defect", "of": {"defect": "Al on Si's site"}, "method": {"name": "r²SCAN supercell at one k-point, searched from several starting structures in PBEsol, corrected for its size, and set against HSE06's band edges", "program": "VASP 6.6.1, with our DFT code for the band edges and the permittivity, and pydefect 0.10.1 for the correction", "known_error": "Twenty-four acceptors' levels were 0.26 eV from measured ones on average, and mostly too deep; formation energies were 0.5 eV off for Schottky and Frenkel pairs, nearly all in halides, and a like calculation of neutral oxygen vacancies was 0.8 eV off."}, "notes": ["Charges from +1 to −1 were calculated, in a supercell of 48 atoms whose images lie 9.8 Å apart. There, at one mean-value k-point, away from Γ, VASP relaxed nine defect structures with PBEsol, and then, with r²SCAN, the best at each charge that the defect held. A relaxation stops, often at its first step in the second functional, once it is predicted to gain under 4 meV more in the first or 8 meV in the second, and that gain is counted. One that runs out of steps may have up to 50 meV left. The size correction (after Kumagai and Oba) uses a static permittivity of 10.1 to 10.5 by axis.", "Only the nearest neighbours are listed, so longer bonds may be left out.", "The remaining notes are on the crystal's structure and ground state.", "The gap in r²SCAN is typically 20 to 30% too narrow, by our tests."], "caution": "Some of these results are doubtful; see the notes after them.", "values": {"host_band_gap_eV": 1.53, "stable_charges": [0, -1], "transition_levels": [{"charges": "0/-1", "above_valence_band_eV": 0.07, "below_conduction_band_eV": 1.46, "kind": "shallow acceptor"}], "formation_energy_with_fermi_level_at_valence_band_top_eV": {"0": 0.99, "-1": 1.05}, "formation_energy_with_fermi_level_in_mid_gap_eV": 0.29, "growth_for_these_energies": {"favours_the_defect": "most", "chemical_potentials_from_elements_at_0_K_eV": {"Al": -0.97, "Si": -0.47}, "in_equilibrium_with": ["the phases into which the crystal would decompose, in its place", "solid BeSiAs₂ from the Materials Project", "solid BeSiP₂ from the Materials Project", "solid AlAs from the Materials Project", "solid BeAs₂ (structure by analogy)", "solid Be₃P₂ (structure by analogy)"]}}, "structure": {"cell": {"a": 5.221, "b": 5.233, "c": 10.416}, "sites": [["Be", "4c", 0, 0.25, 0.119], ["Si", "4c", 0, 0.25, 0.6213], ["As", "4a", 0.7692, 0, 0.25], ["P", "4b", 0.25, 0.0107, 0]], "relaxed_in": "r²SCAN", "starting_structure": "a calculated one from the Open Quantum Materials Database"}, "ground_state": {"method": "r²SCAN", "program": "our DFT code", "energy_above_hull_meV_per_atom": 8, "magnetic_order": "none"}, "notes_on_the_results": {"notes": ["Aligned by the mean electrostatic potential, HSE06's valence-band top lies 0.27 eV below r²SCAN's, and its conduction-band bottom 0.09 eV above r²SCAN's, whose gap is 1.17 eV with the supercell's settings. Unless it is said below, a deep level stays put while those edges move, so its depth changes by that edge's shift.", "The level (0/−1) is shallow: no deeper state of its hole was found by a search that began in PBEsol, and a hydrogen-like model with a calculated band mass of 0.5 free-electron masses binds it by roughly 0.065 eV.", "At a charge of −1, it has 2 P at 2.34 Å and 2 As at 2.40 Å, where Si had 2 P at 2.27 Å and 2 As at 2.34 Å.", "These energies put the crystal 8 meV per atom above its competing phases of other formulas, which is within the functional's error, so it is taken as level with them, which narrows the chemical potentials' range or fixes them.", "With the Fermi level at the valence-band top, the formation energy is 2.13 eV at a charge of +1. By these runs that charge is never stable, and in a larger cell the defect may not keep it.", "With the Fermi level less than 0.47 eV below the conduction-band bottom its energy is below zero, so it would form until it had pushed the Fermi level back.", "Another form of this crystal is 5 meV per atom lower, so this one may be unstable to a distortion that this supercell can't hold."]}, "run_times": {"this_property": ["Our DFT code, r²SCAN single point (8 atoms, 72 k-points): 6 s on 4 vCPUs (AMD EPYC).", "Our DFT code, HSE06 single point with band energies, 2 runs (8 atoms, 5×5×5 k-mesh): 47 s (bands at 2 k-points) and 49 s (bands at 1 k-point) on 16 vCPUs (AMD EPYC).", "Our DFT code, r²SCAN single point with band energies (8 atoms, 128 k-points, bands at 4 k-points): 9 s on 4 vCPUs (AMD EPYC).", "Our DFT code, r²SCAN DFPT Γ-point phonons, permittivity and Born charges with their ground state (8 atoms, 144 k-points, 9×9×9 k-mesh for the density and further k-points of its own for the field's response): 36 s on 16 vCPUs (AMD EPYC).", "pydefect, finite-size charge corrections, 8 runs: 2 s each on 4 vCPUs (AMD EPYC), summing to 16 s.", "Its runs, timed or not, include those on the perfect crystal, and any on an element, but not those behind its hull of competing phases."]}}